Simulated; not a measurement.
{"fragment": "RuF5", "formula": "RuF5", "covered_by": "H*, 12 in the cell, or 11.8 a nm²", "face": "Ru(0001)", "about": "Part of a network of reactions for the thermal atomic layer deposition of Ru on itself. The slab was cut from the crystal at rev-vdW-DF2's lattice (a = 2.711, c = 4.276 Å), and is 6.4 Å thick, with its lowest 50% of atoms held. In rev-vdW-DF2's tests of this slab with Cl, CO and an adatom, a finer k-mesh than the energies' moved an energy of adsorption by up to 0.01 eV (0.5%), a wider cell (where the site was the same) by 0.01 eV (0.6%), and more held layers by 0.07 eV (3.3%), where the percentages are of those energies' mean size.", "method": "Plane-wave PAW DFT in our DFT code. rev-vdW-DF2 made the structures and vibrations, from starts that learned potentials proposed, and r²SCAN+rVV10, optB88-vdW and RPBE are single points on those structures. optB88-vdW is close kin to rev-vdW-DF2, so their agreement shows little. RPBE has no dispersion, so it binds large fragments too weakly, to the slab and to each other. A star marks what is adsorbed. Energies are electronic, with no zero-point energy unless they say so. PET-MAD ran with D3 dispersion. The slab is Ru64, with its lowest 32 atoms held, in a cell of 1.02 nm² by 22.5 Å, with a dipole correction. Its k-mesh is 2×2 shifted for structures and 3×3 shifted for energies, which are extrapolated from a Gaussian smearing of 0.2 eV. Each energy had a search for lower electronic states. rev-vdW-DF2's also tested for a magnet, and the other methods have spin only where it found one. In a bond or a structure the slab's atoms are marked (s) and the layer's (l), and z is from the slab's highest atom under the layer alone. Atoms count as bonded within 1.22 times the sum of their covalent radii plus 0.1 Å, and hollows of different stacking aren't told apart. Wavenumbers are with the slab held still, so by the reduced mass the stretch of a bond to one of its atoms is too low, by up to about half where that atom is much the lighter. The layer is held still too, so the stretch of a heavy atom's bond to one of its light atoms can be several times too low. The layer's copies are spectators, and whatever the equation names is added to them. Every structure has that same count, which stay whole on the slab but are arranged anew, and its energy is taken against the layer alone, as its own search arranged it, which needn't be the lowest way. What is added can squeeze the spectators into the rest of a small cell, which can cost more than on a wide face at this coverage. Only a metal atom that is added, bare or in a complex, may bond to spectators, and not if one of its ligands is their like. Any other bond to one counts as another species, and so as another step. Whether such a layer would form, or last at a process's temperature, isn't tested here.", "the_layer_alone_in_rev-vdW-DF2": {"copies_by_their_bonds": {"H to 3 Ru": 12}}, "known_errors": ["Against 9 binding energies of H, O and small molecules on Ru, Rh and Ir, derived from measurements, the mean absolute error was 0.33 eV (29% of the mean size) in rev-vdW-DF2, 0.49 (43%) in r²SCAN+rVV10, 0.33 (29%) in optB88-vdW and 0.29 (25%) in RPBE. In rev-vdW-DF2, all of them were too strong. RPBE's error is mostly that of NH₃ and two alkanes, which it binds too weakly or not at all. In rev-vdW-DF2, 7 differences between them of over 0.2 eV (0.61 on average) were 25% off, and 100% had the right sign. So rev-vdW-DF2 missed our pass mark (0.2 eV and 25%, with differences under 50% off and 85% right in sign). Trends between faces are barely tested. No measured case had a halogen, a precursor or a large ligand, or was on Mo or a compound.", "In all 26 whole reactions that were checked against tabulated enthalpies (of metal halides, carbonyls and RuO₄), all four methods put the way from the gaseous precursor to the film too far uphill, by a mean 1.6 to 1.9 eV a molecule (47% to 57% of the mean size). Their spread doesn't show this error, and how it's shared among the steps is unknown.", "That check is of clean faces. Among spectators only two values were checked, water's binding among O on Ru and CO's barrier to burning among O on Rh (with 0.44 of a layer, against the measured 0.5), and the mean absolute error was 0.18 eV (20% of the mean size) in rev-vdW-DF2, 0.33 (37%) in r²SCAN+rVV10, 0.18 (21%) in optB88-vdW and 0.27 (30%) in RPBE. These are too few for a pass.", "A lower arrangement may exist. A fragment that is no step's reactant has seldom had such a start.", "Of 161 random states and tops on covered faces, a search twice as long from another seed found one lower by over 0.1 eV for 29 (18%), by 1.12 eV at most, and only a higher one for 25. It found one for 1 of the 2 that had none.", "In 14 random cases with no spin in the narrower cells, VASP's r²SCAN+rVV10 gave the saddles' heights over their two ends within 0.008 eV of this program's on average (1.0% of their mean size), and 0.04 eV at worst."], "search": "The learned potential PET-MAD relaxed 56 starts, and then 32 changes to the lowest. The starts brought the free molecule down onto the layer or into a hole in it, or took its poses from the clean face, so a lower form may lie behind a barrier. Another learned potential relaxed the lowest again. DFT relaxed 2 of the proposed structures.", "reaction": "RuF5(g) → RuF5*", "its_energy_eV": {"covered": {"rev-vdW-DF2": -3.11, "r²SCAN+rVV10": -3.42, "optB88-vdW": -3.19, "RPBE": -1.28, "range": "2.14 eV, 78% of their mean size (0.31 eV without RPBE)", "signs": "agree"}, "clean": {"rev-vdW-DF2": -4.43, "r²SCAN+rVV10": -4.91, "optB88-vdW": -4.51, "RPBE": -2.82}}, "rise_from_the_clean_face_eV": {"rev-vdW-DF2": 1.32, "r²SCAN+rVV10": 1.49, "optB88-vdW": 1.33, "RPBE": 1.54, "range": "0.22 eV, 15% of their mean size (0.17 eV without RPBE)", "signs": "agree"}, "entrance": "PET-MAD pressed the molecule through the layer onto the slab and lifted it off in several ways, and DFT relaxed only the highest point of the lowest one or two, with the height of its centre held and springs that keep its bonds from stretching far, which can raise it. A point whose layer then moved by over 0.8 Å is passed over, so the easiest way in may be lower. It lay 2.2 Å from the slab, and at -0.68 eV against the free molecule in rev-vdW-DF2. So no clear barrier over the gas was seen, but the potential may hide one further in. In rev-vdW-DF2 it takes 0.8 eV/Å to hold it there, so it's on a steep slope, and the top lies elsewhere.", "in_rev-vdW-DF2": {"bonded": "Ru to 3 Ru; F to 1 Ru (×4)", "bonded_on_the_clean_face": "Ru to 3 Ru; F to 1 Ru (×4)", "bonds_to_the_slab_Å": {"Ru1–Ru(s)": [2.52, 2.64, 2.7], "F3–Ru(s)": [2.1], "F4–Ru(s)": [2.15], "F5–Ru(s)": [2.29], "F6–Ru(s)": [2.21]}, "own_bonds_Å": {"Ru1–F2": 1.88, "Ru1–F3": 2.0, "Ru1–F4": 1.97, "Ru1–F5": 2.06, "Ru1–F6": 2.06}, "bader_charge_e": -1.43, "bader_charges_e": {"Ru1": 1.45, "F2": -0.51, "F3": -0.57, "F4": -0.57, "F5": -0.61, "F6": -0.61}, "work_function_eV": {"the_layer_alone": 5.26, "with_it": 6.58}, "wavenumbers_cm-1": "73 84 104 145 160 182 194 211 247 275 299 315 336 392 399 476 511 607", "to_the_nearest_spectators_Å": ["F4–H(l) 2.19", "F6–H(l) 2.31", "F5–H(l) 2.40"], "structure_Å": "Ru1 0.00 0.00 2.00; F2 0.22 -0.08 3.87; F3 -0.43 1.95 2.06; F4 -1.90 -0.51 2.12; F5 0.14 -2.06 2.07; F6 1.88 0.86 2.05; Ru(s) -1.65 -0.74 0.00; Ru(s) 1.16 -0.77 -0.09; Ru(s) -0.26 1.68 -0.01; Ru(s) -0.24 -3.05 0.04; Ru(s) 2.43 1.58 0.04; H(l) -3.39 -1.78 1.15; H(l) 3.94 0.78 1.02; H(l) 1.19 -3.94 1.03"}, "run_times": ["a search for a fragment's layers with the learned potential PET-MAD (88 atoms): 776 s on 16 vCPUs (AMD EPYC).", "anneals by molecular dynamics, and relaxations with a learned potential, and not DFT (76 atoms): 118 s on one shared H100.", "relaxations with a learned potential, and not DFT, 2 runs (76 to 82 atoms): 1 s each on one shared H100.", "rev-vdW-DF2 relaxation of a slab in our DFT code, 6 runs (76 to 82 atoms): 24 to 492 s each on 16 vCPUs (AMD EPYC, Intel Xeon).", "rev-vdW-DF2 single point on a slab in our DFT code, with a search for lower electronic states, 6 runs (76 to 82 atoms): 15 to 421 s each on 16 vCPUs (AMD EPYC).", "a search for a fragment's poses with the learned potential PET-MAD (70 atoms): 633 s on 16 vCPUs (AMD EPYC).", "a search for a fragment's poses among spectators with the learned potential PET-MAD (82 atoms): 560 s on 16 vCPUs (AMD EPYC).", "r²SCAN+rVV10 single point on a slab in our DFT code, with a search for lower electronic states, 4 runs (76 to 82 atoms): 101 to 369 s each on 16 vCPUs (AMD EPYC, Intel Xeon).", "optB88-vdW single point on a slab in our DFT code, with a search for lower electronic states, 4 runs (76 to 82 atoms): 32 to 80 s each on 16 vCPUs (AMD EPYC, Intel Xeon).", "RPBE single point on a slab in our DFT code, with a search for lower electronic states, 4 runs (76 to 82 atoms): 26 to 60 s each on 16 vCPUs (AMD EPYC).", "rev-vdW-DF2 force constants of an adsorbate by finite differences in our DFT code (82 atoms): 1,180 s on 16 vCPUs (Intel Xeon).", "rev-vdW-DF2 relaxation with a molecule's height held in our DFT code, with the learned potential PET-MAD choosing the steps (82 atoms): 284 s on 16 vCPUs (AMD EPYC)."]}